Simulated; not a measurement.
{"formula": "Ba3Sc2O6", "space_group": "I4/mmm", "property": "Seebeck coefficient against doping and temperature", "of": {"carriers": "electrons"}, "method": {"name": "Boltzmann equation at a constant relaxation time, on HSE06's bands with spin–orbit coupling, as our own script fitted them to its levels and r²SCAN's", "program": "The DFT code and BoltzTraP2 26.3.1", "known_error": "In our only tests with gaps over 1 eV in r²SCAN, on three oxides and TiCoSb, whose gaps reach 2.2 eV, it fell short of all 14 measured coefficients, typically by a third. Our checks add no k-points between the lines that a note describes, so a value can occasionally be off by several times what they show, above all where many bands cross near an edge, as in a supercell."}, "notes": ["Each mass is that of one parabolic band with as many electrons and the same conductivity or Seebeck coefficient.", "While one sign of carrier conducts, the coefficient depends on how the relaxation time changes with energy, and not on its length. The second set of values has scattering in proportion to the density of states, which in doped crystals missed measurements by more, nearly always falling short, and sometimes had the wrong sign.", "The highest power factor is sought among the dopings of 10¹⁷ to 10²¹ per cm³ that give the coefficient the carriers' own sign, and leave the Fermi level within 0.5 eV of the gap.", "Doping only moves the Fermi level in the static crystal's bands, which is crude at 10²¹ per cm³. Phonon drag and polarons are left out, and whether the crystal can be so doped or so heated isn't calculated.", "The remaining notes are on the crystal's structure and ground state.", "The gap in r²SCAN is typically 20 to 30% too narrow, by our tests."], "caution": "Some of these results are doubtful; see the notes after them.", "values": {"net_doping_per_cm3": [1e+18, 1e+19, 1e+20, 1e+21], "seebeck_coefficient_microvolt_per_K": {"300 K": [-539, -340, -144, -20], "600 K": [-599, -400, -203, -40], "900 K": [-634, -435, -237, -59]}, "seebeck_coefficient_with_scattering_by_density_of_states_microvolt_per_K": {"300 K": [-538, -339, -143, -18], "600 K": [-596, -398, -200, -36], "900 K": [-630, -432, -234, -54]}, "seebeck_coefficient_by_axis_microvolt_per_K": {"a": {"300 K": [-539, -340, -144, -20], "600 K": [-599, -400, -203, -40], "900 K": [-634, -435, -237, -59]}, "c": {"300 K": [null, null, null, null], "600 K": [null, null, null, null], "900 K": [null, null, null, null]}}, "conductivity_over_relaxation_time_1e18_per_ohm_m_s": {"300 K": [0.027, 0.27, 2.6, 25], "600 K": [0.026, 0.26, 2.6, 24], "900 K": [0.026, 0.26, 2.6, 24]}, "conductivity_over_relaxation_time_by_axis_1e18_per_ohm_m_s": {"a": {"300 K": [0.04, 0.4, 4.0, 37], "600 K": [0.039, 0.39, 3.9, 37], "900 K": [0.039, 0.39, 3.9, 36]}, "c": {"300 K": [null, null, null, null], "600 K": [null, null, null, null], "900 K": [null, null, null, null]}}, "fermi_level_above_the_conduction_band_bottom_eV": {"300 K": [-0.11, -0.05, 0.03, 0.35], "600 K": [-0.26, -0.13, 0.0, 0.35], "900 K": [-0.42, -0.24, -0.04, 0.35]}, "conductivity_mass_in_electron_masses": {"300 K": [1.1, 1.1, 1.1, 1.1], "600 K": [1.1, 1.1, 1.1, 1.2], "900 K": [1.1, 1.1, 1.1, 1.2]}, "seebeck_mass_in_electron_masses": {"300 K": [1.4, 1.4, 1.2, 0.66], "600 K": [1.1, 1.1, 1.1, 0.67], "900 K": [0.99, 0.98, 0.95, 0.67]}, "highest_power_factor_over_relaxation_time_1e10_W_per_m_K2_s": {"300 K": 5.6, "600 K": 11, "900 K": 16}, "doping_at_that_power_factor_per_cm3": {"300 K": 8e+19, "600 K": 2e+20, "900 K": 2e+20}, "seebeck_coefficient_at_that_power_factor_microvolt_per_K": {"300 K": -167, "600 K": -167, "900 K": -169}, "gap_of_these_bands_eV": 3.42}, "structure": {"cell": {"a": 4.149, "c": 21.417}, "sites": [["Ba", "2a", 0, 0, 0], ["Ba", "4e", 0, 0, 0.1817], ["Sc", "4e", 0, 0, 0.3971], ["O", "4e", 0, 0, 0.3058], ["O", "8g", 0, 0.5, 0.0856]], "relaxed_in": "r²SCAN", "starting_structure": "a calculated one, made by putting other elements into a structure from the Materials Project or the Crystallography Open Database and relaxing it with the learned potential PET-OMat"}, "ground_state": {"method": "r²SCAN", "program": "dft", "energy_above_hull_meV_per_atom": 0, "magnetic_order": "none"}, "notes_on_the_results": {"notes": ["The bands are r²SCAN's, corrected by a fit to HSE06's own levels at 44 k-points. Near the edges the fit misses a point that is left out of it by about 2 meV, on average.", "The bands have a gap of 3.42 eV, against a gap of 2.41 eV in r²SCAN with spin–orbit coupling.", "Within 0.3 eV of their bottom, the conduction bands have minima at the zone-boundary point k = (0.5, 0.5, 0) (one valley). Here k is in the reciprocal axes of the conventional cell. Valleys with a barrier of under 15 meV between them count as one. Where two bands cross, the interpolation can make the crossing look like a valley.", "The sums count the calculated bands' states within 1.2 eV of the band edges, with BoltzTraP2's limit on the Fermi function's argument (fd._FD_XMAX) set to 60. For the second set, our script finds the mean squared velocity at each energy in bins of 0.005 meV, on up to eight randomly shifted k-meshes.", "BoltzTraP2 interpolated the bands from 212 k-points that symmetry leaves distinct, and misses further points near the edges by about 1 meV. The crystal's lattice planes lie up to 10.7 Å apart, so each k-point near a band edge was put on a line of 12 across the zone, at right angles to those planes. As a check, the sums were repeated with lines of half as many, and with a Fourier series that is smoother from one line to the next, each time with other random shifts. That changes the given tables of Seebeck coefficients and conductivities by 3% or less, with a coefficient's size taken as at least 86 μV/K and at most 500. The values along an axis are null wherever it conducts under 2% as well as the best, since the fit's errors of a few meV can exceed the bands' own dispersion along it.", "The values without an axis are for grains of all orientations side by side. It can conduct under 5% as well along c as it does at best, so the coefficient there is of little use."]}, "run_times": {"this_property": ["r²SCAN+SOC single point with band energies, 4 runs (11 atoms, 64 k-points): from 7 s (bands at 9 k-points) to 21 s (bands at 129 k-points) on 16 vCPUs, summing to 57 s.", "r²SCAN+SOC single point with band energies (11 atoms, 64 k-points, bands at 6 k-points): 15 s on 4 vCPUs (AMD EPYC).", "Gaussian-process model of a hybrid's correction to the bands, 3 runs: 1 s each on 4 vCPUs (AMD EPYC), summing to 3 s.", "HSE06+SOC single point with band energies, 2 runs (11 atoms, 25 k-points, light settings): 79 s (bands at 21 k-points) and 81 s (bands at 17 k-points) on 16 vCPUs (AMD EPYC).", "BoltzTraP2, band interpolation and Boltzmann transport, 3 runs (11 atoms, 7 bands): from 9 s to 12 s (both of those: 212 irreducible k-points) on 4 vCPUs (AMD EPYC), summing to 31 s.", "BoltzTraP2, band interpolation and search for valleys (11 atoms, 7 bands, 89 irreducible k-points): 3 s on 4 vCPUs (AMD EPYC).", "Together these used 61 vCPU-minutes."]}}